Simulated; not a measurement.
{"formula": "ZnAs4", "space_group": "P2_1/c", "property": "relaxed structure and formation energy", "method": {"name": "r²SCAN", "program": "dft", "known_error": "On compounds other than oxides and halides in our tests, it missed measured formation enthalpies by 0.06 eV per atom and volumes by 1.6% on average. Its competing phases and elements may have used any of our builds. Put on one zero, their energies agreed within 0.13 meV per atom in nine of ten, but about one magnetic run in fifty ended in another state."}, "notes": ["A learned potential took the relaxation's first steps, and DFT finished it. No distortion of lower symmetry was looked for, except any that an order of spins or orbitals brings, so the crystal may be unstable against one.", "The hull is built from a list of measured and predicted phases of these elements, in the same method. Most of those were relaxed by a learned potential and then loosely by DFT, which in a few left the potential's cell as it was.", "The states at the Fermi level are averaged over about 0.1 eV.", "A label such as As1 counts that element's sites, in the structure's order.", "The formation energy is relative to hcp Zn and black As (not its usual form)."], "structure": {"cell": {"a": 5.299, "b": 5.388, "c": 7.799, "beta": 99.02}, "sites": [["Zn", "2a", 0, 0, 0], ["As", "4e", 0.2187, 0.2049, 0.7496], ["As", "4e", 0.386, 0.6332, 0.0915]], "relaxed_in": "r²SCAN", "before_relaxation": {"source": "a calculated one from the Open Quantum Materials Database", "space_group": "P2_1/c", "cell": {"a": 5.327, "b": 5.436, "c": 7.879, "beta": 99.09}, "sites": [["Zn", "2a", 0, 0, 0], ["As", "4e", 0.2157, 0.2049, 0.7491], ["As", "4e", 0.3841, 0.6355, 0.0899]]}}, "values": {"formation_energy_eV_per_atom": -0.058, "energy_above_hull_meV_per_atom": 76, "cohesive_energy_eV_per_atom": 2.65, "band_gap_eV": 0.0, "states_at_fermi_level_per_eV_per_atom": 0.03, "unenhanced_sommerfeld_coefficient_mJ_per_K2_per_mol_of_atoms": 0.07, "density_g_per_cm3": 5.51, "volume_Å3_per_atom": 21.99, "magnetic_order": "none", "dimensions_of_bonding": 3, "is_polar": false, "nearest_neighbours_Å": {"As–As": 2.42, "Zn–As": 2.64}, "neighbours": {"Zn": "6 As (2 at 2.64, 2 at 2.66 and 2 at 2.85 Å) [ZnAs₆ octahedron, angles 84 to 96°]", "As1": "2 As at 2.42 and 2.44 Å and 2 Zn at 2.64 and 2.66 Å", "As2": "3 As (1 at 2.42, 1 at 2.44 and 1 at 2.47 Å) and 1 Zn at 2.85 Å"}, "lowest_mixture_of_other_formulas": [{"formula": "ZnAs2", "space_group": "P2_1/c", "share_of_atoms": 0.6, "formation_energy_eV_per_atom": -0.223, "structure_is_from": "the Materials Project"}, {"formula": "As", "share_of_atoms": 0.4}], "energy_above_that_mixture_meV_per_atom": 76}, "notes_on_the_results": {"notes": ["Through its 6 As, Zn shares corners with 4 Zn (Zn–As–Zn 127°).", "Another structure of this formula, one built by analogy with a form of MgAs₄, in space group P4_12_12, lies 8 meV per atom below the crystal. That structure has a formation energy of −0.066 eV per atom and 22.1 Å³ per atom, and is listed with 20 atoms in its primitive cell. On its own mesh of k-points, that structure's gap is 0.5 eV in r²SCAN (a full calculation, which looks between those k-points, may find it up to 1 eV narrower, or closed).", "No moments survive from a start with parallel spins.", "It has no gap, as the valence and conduction bands overlap, by at least 0.30 eV."]}, "run_times": {"relaxation_and_ground_state": ["The learned potential PET-MAD, first guess at the structure, which DFT may not use (10 atoms): 22 s on 4 vCPUs (Intel Xeon).", "r²SCAN single point, 2 runs (10 atoms): 10 s (160 k-points, light settings) and 16 s (48 k-points, spin-polarised) on 4 vCPUs (AMD EPYC).", "r²SCAN single point, 2 runs (10 atoms): 9 s (160 k-points, spin-polarised, light settings) and 12 s (400 k-points) on 16 vCPUs (AMD EPYC).", "r²SCAN relaxation (10 atoms, 168 k-points, 9 steps): 18 s on 16 vCPUs (AMD EPYC).", "r²SCAN single point with band energies (10 atoms, 192 k-points, bands at 309 k-points): 16 s on 16 vCPUs (AMD EPYC).", "r²SCAN single point with band energies (10 atoms, 192 k-points, bands at 16 k-points): 22 s on 4 vCPUs (AMD EPYC).", "Together these used 19 vCPU-minutes."]}}